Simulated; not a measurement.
{"formula": "La4RuAu3", "space_group": "P4/mmm", "property": "altermagnetism and spin splitting", "method": {"name": "r²SCAN", "program": "dft", "known_error": "Its classing of a given order agreed with a second analysis for all 137 antiferromagnets in our tests, so it is as sure as the calculated order and structure."}, "notes": ["The values leave out spin–orbit coupling.", "The remaining notes are on the crystal's structure and ground state.", "The crystal lies 85 meV per atom above another structure of this formula, one built by analogy with a form of La₄AgAu₃, in space group Pm.", "The magnetic orders were compared without spin–orbit coupling, which is strong on Ru, and can change which is lowest."], "caution": "The crystal's structure or ground state is in some doubt; see the notes after the results.", "values": {"is_altermagnet": false, "largest_spin_moment_within_a_sphere_μB": 0.49}, "structure": {"cell": {"a": 3.679, "c": 15.188}, "sites": [["La", "2g", 0, 0, 0.1124], ["La", "2g", 0, 0, 0.3718], ["Ru", "1c", 0.5, 0.5, 0], ["Au", "1d", 0.5, 0.5, 0.5], ["Au", "2h", 0.5, 0.5, 0.2462]], "relaxed_in": "r²SCAN", "starting_structure": "a calculated one from the Alexandria database"}, "ground_state": {"method": "r²SCAN", "program": "dft", "energy_above_hull_meV_per_atom": 85, "magnetic_order": "antiferromagnetic", "kind_of_order_is_decided_in_this_method": false}, "notes_on_the_results": {"notes": ["In the calculated order, spins are parallel out to 15.17 Å, and opposed in all of the Ru–Ru pairs at 15.19 Å and in none at 15.61 Å. The real crystal's pattern can be another.", "It isn't an altermagnet, since a translation takes one spin's atoms to the other's, which makes the two spins' bands the same at every k-point. None of the orders that were searched is one.", "The remaining notes are on the crystal's structure and ground state.", "The magnetic order is undecided, since the lowest states are too close to rank with confidence. DFT often gives a metal weak moments that the real one lacks, so this one's may not be real."]}}